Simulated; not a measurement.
{"step": "CHOH* → COH* + H*", "face": "Mo(110)", "about": "Part of a network of reactions for the thermal atomic layer deposition of Mo on itself. The slab was cut from the crystal at rev-vdW-DF2's lattice (a = 3.149 Å), and is 6.7 Å thick, with its lowest 50% of atoms held. In rev-vdW-DF2's tests of this slab with Cl, CO and an adatom, a finer k-mesh than the energies' moved an energy of adsorption by up to 0.03 eV (1.5%), a wider cell (where the site was the same) by 0.02 eV (0.8%), and more held layers by 0.02 eV (0.9%), where the percentages are of those energies' mean size. ", "method": "Plane-wave PAW DFT in our DFT code. rev-vdW-DF2 made the structures and vibrations, from starts that learned potentials proposed, and r²SCAN+rVV10, optB88-vdW and RPBE are single points on those structures. optB88-vdW is close kin to rev-vdW-DF2, so their agreement shows little, and RPBE has no dispersion, so it binds large fragments too weakly. A star marks what is adsorbed. Each fragment is alone in its cell on a clean face, where a film that grows is crowded and rough. Energies are electronic, with no zero-point energy unless they say so. The slab is Mo64, with its lowest 32 atoms held, in a cell of 1.12 nm² by 22.5 Å, with a dipole correction. Its k-mesh is 2×2 shifted for structures and 3×3 for energies, which are extrapolated from a Gaussian smearing of 0.2 eV. Each energy had a search for lower electronic states. rev-vdW-DF2's also tested for a magnet, and the other methods have spin only where it found one. Wavenumbers are with the slab held still, so by the reduced mass the stretch of a bond to one of its atoms is too low, by up to about half where that atom is much the lighter. Reactants and products are each at their lowest found, and apart, from runs that aren't among those timed here. Atoms count as bonded within 1.22 times the sum of their covalent radii plus 0.1 Å, and hollows of different stacking aren't told apart.", "search": "The learned potential PET-MAD began 18 scans and 40 guesses with the bonds half made, and refined the lowest, which it also tried at 24 other places. Another learned potential climbed from 32 copies of the lowest tops. DFT tried 2 of the lowest paths, and a lower one may exist. Moves between sites and conformers are taken to be faster than the step. One calculator jumped between all these structures, which is the likely cause of any warning on its trajectory's energy.", "known_errors": ["Against 15 barriers of small molecules on Ru, Rh, Ir and NiAl, derived from measurements (three are those of functionals that match molecular beams, one of them RPBE), the mean absolute error was 0.41 eV (46% of the mean size) in rev-vdW-DF2, 0.50 (55%) in r²SCAN+rVV10, 0.35 (39%) in optB88-vdW and 0.16 (18%) in RPBE. On average rev-vdW-DF2 put the 7 from the gas 0.56 eV (77%) too low, the 5 splittings on the surface 0.29 eV (31%) too low and the 3 recombinations 0.28 eV (22%) too high. In rev-vdW-DF2, 29 differences between them of over 0.2 eV (0.87 on average) were 58% off, and 86% had the right sign. So rev-vdW-DF2 missed our pass mark (0.2 eV and 25%, with differences under 50% off and 85% right in sign). RPBE met it. Trends between faces are barely tested. No measured case had a halogen, a precursor or a large ligand, or was on Mo or a silicide.", "A random 162 steps were searched again on PET-MAD alone, about three times as hard and from another seed. In rev-vdW-DF2 its top was over 0.1 eV lower (about 14% of a typical barrier) in 24, and that much higher in 11. Only 10 of the lower ones were converged saddles that lead to the products, and those were at most 0.5 eV lower.", "As a test of the program alone, VASP made r²SCAN+rVV10 single points on the same structures for 1099 steps of smaller fragments without spin. Its barriers differed from our DFT code's by a mean 0.004 eV (0.6% of their mean size), and by at most 0.03."], "outcome": "The top is a saddle that was converged on DFT's forces, with a negative curvature along its mode. DFT relaxations from its two sides gave the structures before and after it. Those could stop at 0.05 eV/Å, so either may be a shelf and no true minimum.", "top_above_the_reactants_eV": {"rev-vdW-DF2": 0.18, "r²SCAN+rVV10": 0.15, "optB88-vdW": 0.21, "RPBE": 0.05, "range": "0.16 eV, 108% of their mean size (0.06 eV without RPBE)"}, "reaction_energy_eV": {"rev-vdW-DF2": -0.76, "r²SCAN+rVV10": -0.83, "optB88-vdW": -0.75, "RPBE": -0.87, "range": "0.12 eV, 15% of their mean size (0.08 eV without RPBE)", "signs": "agree"}, "rates": {"about": "By transition-state theory, at kT/h over the highest in free energy of the top and the two sides, with no tunnelling, diffusion or count of equivalent paths. Where two fragments meet, a constant is per site, and is to be multiplied by both coverages. The adsorbate's atoms vibrate harmonically on a rigid slab, with imaginary modes and those under 50 cm⁻¹ raised to that, which understates the entropy of what is loosely bound.", "°C": [200, 300, 400], "forward": {"rev-vdW-DF2_zero_point_change_to_the_top_eV": -0.11, "rev-vdW-DF2_prefactor_over_the_top_at_300_°C_per_s": "1.8e+13", "log10_rate_constant_per_s": {"rev-vdW-DF2": [12.5, 12.7, 12.8], "r²SCAN+rVV10": [12.7, 12.9, 13.0], "optB88-vdW": [12.2, 12.4, 12.6], "RPBE": [13.0, 13.1, 13.1], "range": [0.8, 0.7, 0.5], "range_without_RPBE": [0.5, 0.5, 0.4]}}, "backward": {"rev-vdW-DF2_zero_point_change_to_the_top_eV": -0.01, "rev-vdW-DF2_prefactor_over_the_top_at_300_°C_per_s": "6.3e+12", "log10_rate_constant_per_s": {"rev-vdW-DF2": [2.9, 4.7, 5.9], "r²SCAN+rVV10": [2.4, 4.2, 5.5], "optB88-vdW": [2.7, 4.5, 5.8], "RPBE": [2.3, 4.1, 5.4], "range": [0.6, 0.6, 0.5], "range_without_RPBE": [0.5, 0.5, 0.4]}}}, "in_rev-vdW-DF2": {"apart": {"CHOH*": "C to 3 Mo; H to 1 Mo; O to 1 Mo", "COH*": "C to 4 Mo", "H*": "H to 3 Mo"}, "along_the_path": {"before": {"eV_against_the_top_on_the_structures_mesh": -0.03, "parting_C1–H2_Å": 1.2, "bonded": "C to 3 Mo; H to 1 Mo"}, "top": {"eV_against_the_top_on_the_structures_mesh": 0.0, "parting_C1–H2_Å": 1.39, "bonded": "C to 3 Mo; H to 2 Mo"}, "after": {"eV_against_the_top_on_the_structures_mesh": -0.79, "parting_C1–H2_Å": 2.55, "bonded": "C to 3 Mo; H to 3 Mo"}}, "at_the_top": {"bonds_to_the_slab_Å": {"C1–Mo(s)": [2.12, 2.16, 2.48], "H2–Mo(s)": [1.87, 2.15]}, "own_bonds_Å": {"C1–H2": 1.39, "C1–O3": 1.38, "O3–H4": 0.98}, "bader_charge_e": -0.82, "bader_charges_e": {"C1": -0.17, "H2": -0.15, "O3": -1.06, "H4": 0.56}, "work_function_eV": {"clean": 4.84, "with_it": 4.73}, "d_band_centre_of_the_bonded_atoms_when_clean_eV": -0.21, "largest_move_of_a_slab_atom_Å": 0.08, "wavenumbers_cm-1": "389i 88 185 284 311 408 594 751 1063 1206 1536 3568", "structure_Å": "C1 0.00 0.00 1.44; H2 0.32 -1.35 1.47; O3 -0.15 0.20 2.80; H4 0.34 1.01 3.05; Mo(s) -0.86 -1.39 0.03; Mo(s) -1.71 1.17 0.07; Mo(s) 1.03 1.20 0.03; Mo(s) 1.95 -1.40 0.07"}}, "run_times": ["a search for a fragment's poses with the learned potential PET-MAD (68 atoms): 107 s on 16 vCPUs (AMD EPYC).", "a search for a step's saddles with the learned potential PET-MAD (68 atoms): 663 s on 16 vCPUs (AMD EPYC).", "rev-vdW-DF2 search for a saddle and its ends in our DFT code, with the learned potential PET-MAD choosing the steps (68 atoms): 358 s on 16 vCPUs (AMD EPYC).", "rev-vdW-DF2 relaxation of a slab in our DFT code (64 atoms): 29 s on 16 vCPUs (AMD EPYC).", "rev-vdW-DF2 single point on a slab in our DFT code, with a search for lower electronic states, 3 runs (64 to 68 atoms): 19 to 242 s each on 16 vCPUs (AMD EPYC).", "r²SCAN+rVV10 single point on a slab in our DFT code, with a search for lower electronic states, 2 runs (64 to 68 atoms): 117 to 123 s each on 16 vCPUs (AMD EPYC).", "optB88-vdW single point on a slab in our DFT code, with a search for lower electronic states, 2 runs (64 to 68 atoms): 37 to 41 s each on 16 vCPUs (AMD EPYC).", "RPBE single point on a slab in our DFT code, with a search for lower electronic states, 2 runs (64 to 68 atoms): 32 to 43 s each on 16 vCPUs (AMD EPYC).", "searches for saddles and their ends with a learned potential, and not DFT (68 atoms): 17 s on one shared H100.", "rev-vdW-DF2 force constants of an adsorbate by finite differences in our DFT code (68 atoms): 297 s on 16 vCPUs (AMD EPYC)."]}